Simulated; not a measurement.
{"step": "Si2Cl6* → 2 SiCl3*", "face": "C54-TiSi₂(111)", "about": "Part of a network of reactions for the thermal atomic layer deposition of TiSi2 on itself. The slab was cut from the crystal at rev-vdW-DF2's lattice (a = 4.805, b = 8.267, c = 8.541 Å), and is 6.9 Å thick, with its lowest 42% of atoms held and Si outermost. In rev-vdW-DF2 it had the lowest surface energy of 26 endings of 9 low-index faces that aren't polar, each in its smallest cell, at chemical potentials midway between those of the film's equilibria with its two neighbouring solids. In rev-vdW-DF2's tests of this slab with Cl, CO and an adatom, a finer k-mesh than the energies' moved an energy of adsorption by up to 0.01 eV (1.1%), a wider cell (where the site was the same) by 0.006 eV (0.5%), and more held layers by 0.04 eV (3.5%), where the percentages are of those energies' mean size. The film is taken to be this form of the crystal, though it may grow in another, or be amorphous.", "method": "Plane-wave PAW DFT in our DFT code. rev-vdW-DF2 made the structures and vibrations, from starts that learned potentials proposed, and r²SCAN+rVV10, optB88-vdW and RPBE are single points on those structures. optB88-vdW is close kin to rev-vdW-DF2, so their agreement shows little, and RPBE has no dispersion, so it binds large fragments too weakly. A star marks what is adsorbed. Each fragment is alone in its cell on a clean face, where a film that grows is crowded and rough. Energies are electronic, with no zero-point energy unless they say so. The slab is Ti24Si48, with its lowest 30 atoms held, in a cell of 1.36 nm² by 25 Å, with a dipole correction. Its k-mesh is 2×2 shifted for structures and 3×3 for energies, which are extrapolated from a Gaussian smearing of 0.2 eV. Each energy had a search for lower electronic states. rev-vdW-DF2's also tested for a magnet, and the other methods have spin only where it found one. Wavenumbers are with the slab held still, so by the reduced mass the stretch of a bond to one of its atoms is too low, by up to about half where that atom is much the lighter. Reactants and products are each at their lowest found, and apart, from runs that aren't among those timed here. For a metal complex that any cycle doses, a whole silane, H2, O2, O3 and N2O, that is only among the forms in which it lands from the gas. Free molecules and solids were relaxed in rev-vdW-DF2 too, in cells and meshes of their own, and each method has one cutoff for them and the slab. Atoms count as bonded within 1.22 times the sum of their covalent radii plus 0.1 Å, and hollows of different stacking aren't told apart.", "search": "The learned potential PET-MAD began 36 scans and 80 guesses with the bonds half made, and refined the lowest. Another learned potential climbed from 32 copies of the lowest tops. DFT tried 2 of the lowest paths, and a lower one may exist. Moves between sites and conformers are taken to be faster than the step. One calculator jumped between all these structures, which is the likely cause of any warning on its trajectory's energy.", "known_errors": ["Against 15 barriers of small molecules on Ru, Rh, Ir and NiAl, derived from measurements (three are those of functionals that match molecular beams, one of them RPBE), the mean absolute error was 0.41 eV (46% of the mean size) in rev-vdW-DF2, 0.50 (55%) in r²SCAN+rVV10, 0.35 (39%) in optB88-vdW and 0.16 (18%) in RPBE. On average rev-vdW-DF2 put the 7 from the gas 0.56 eV (77%) too low, the 5 splittings on the surface 0.29 eV (31%) too low and the 3 recombinations 0.28 eV (22%) too high. In rev-vdW-DF2, 29 differences between them of over 0.2 eV (0.87 on average) were 58% off, and 86% had the right sign. So rev-vdW-DF2 missed our pass mark (0.2 eV and 25%, with differences under 50% off and 85% right in sign). RPBE met it. Trends between faces are barely tested. No measured case had a halogen, a precursor or a large ligand, or was on Mo or a silicide.", "A random 162 steps were searched again on PET-MAD alone, about three times as hard and from another seed. In rev-vdW-DF2 its top was over 0.1 eV lower (about 14% of a typical barrier) in 24, and that much higher in 11. Only 10 of the lower ones were converged saddles that lead to the products, and those were at most 0.5 eV lower.", "As a test of the program alone, VASP made r²SCAN+rVV10 single points on the same structures for 1099 steps of smaller fragments without spin. Its barriers differed from our DFT code's by a mean 0.004 eV (0.6% of their mean size), and by at most 0.03."], "outcome": "On the lowest proposed path DFT couldn't converge this step's saddle, so the barrier is only an estimate, which may be too high or too low. The top is no stationary point: DFT relaxed it with its reacting coordinates held where PET-MAD's path was highest, and with springs on any other bond within the adsorbate that was about to part. ", "reaction_energy_eV": {"rev-vdW-DF2": -1.27, "r²SCAN+rVV10": -1.11, "optB88-vdW": -1.13, "RPBE": -0.56, "range": "0.71 eV, 70% of their mean size (0.16 eV without RPBE)", "signs": "agree"}, "in_rev-vdW-DF2": {"apart": {"Si2Cl6*": "no bond to the slab", "SiCl3*": "Si to 1 Si and 1 Ti"}, "at_the_top": {"bonds_to_the_slab_Å": {"Cl3–Ti(s)": [2.74], "Si5–Si(s)": [2.38], "Cl7–Ti(s)": [2.7]}, "own_bonds_Å": {"Cl1–Si2": 2.19, "Si2–Cl3": 2.41, "Si2–Cl4": 2.1, "Si5–Cl6": 2.07, "Si5–Cl7": 2.27, "Si5–Cl8": 2.08}, "bader_charge_e": -1.01, "bader_charges_e": {"Cl1": -0.7, "Si2": 1.46, "Cl3": -0.64, "Cl4": -0.71, "Si5": 1.7, "Cl6": -0.7, "Cl7": -0.69, "Cl8": -0.73}, "work_function_eV": {"clean": 4.68, "with_it": 5.41}, "d_band_centre_of_the_bonded_atoms_when_clean_eV": 1.13, "largest_move_of_a_slab_atom_Å": 0.31, "wavenumbers_cm-1": "46i 16 30 42 47 56 62 75 86 94 108 119 140 145 157 182 187 237 242 274 377 477 499 533", "structure_Å": "Cl1 0.00 0.00 2.60; Si2 2.18 0.12 2.66; Cl3 2.25 2.34 1.71; Cl4 2.52 0.78 4.62; Si5 2.79 -2.82 2.40; Cl6 1.76 -2.79 4.20; Cl7 2.15 -4.91 1.78; Cl8 4.80 -3.00 2.88; Ti(s) 1.38 2.92 -0.82; Si(s) 2.64 -2.20 0.11; Ti(s) 1.57 -4.65 -0.85"}}, "notes": ["Si2Cl6* is taken as it lands from the gas, with no full bond from its Si to the slab. A form with one may be much lower, and may be the one in which it lands on another face.", "In RPBE the reactant lies above the free molecule at this structure, so that method's rates here mean little."], "run_times": ["a search for a fragment's poses with the learned potential PET-MAD (80 atoms): 564 s on 16 vCPUs (AMD EPYC).", "a search for a step's saddles with the learned potential PET-MAD (80 atoms): 3,281 s on 16 vCPUs (AMD EPYC).", "rev-vdW-DF2 search for a saddle and its ends in our DFT code, with the learned potential PET-MAD choosing the steps (80 atoms): 4,834 s on 16 vCPUs (AMD EPYC).", "rev-vdW-DF2 relaxation of a slab in our DFT code (72 atoms): 25 s on 16 vCPUs (AMD EPYC).", "rev-vdW-DF2 single point on a slab in our DFT code, with a search for lower electronic states, 3 runs (72 to 80 atoms): 14 to 272 s each on 16 vCPUs (AMD EPYC).", "r²SCAN+rVV10 single point on a slab in our DFT code, with a search for lower electronic states, 2 runs (72 to 80 atoms): 85 to 156 s each on 16 vCPUs (AMD EPYC).", "optB88-vdW single point on a slab in our DFT code, with a search for lower electronic states, 2 runs (72 to 80 atoms): 27 to 46 s each on 16 vCPUs (AMD EPYC).", "RPBE single point on a slab in our DFT code, with a search for lower electronic states, 2 runs (72 to 80 atoms): 19 to 40 s each on 16 vCPUs (AMD EPYC).", "searches for saddles and their ends with a learned potential, and not DFT (80 atoms): 43 s on one shared H100.", "rev-vdW-DF2 force constants of an adsorbate by finite differences in our DFT code, 2 runs (80 atoms): 373 to 420 s each on 16 vCPUs (AMD EPYC)."]}